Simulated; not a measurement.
{"series": "The resistance of the (10-15)[1-210] symmetric tilt boundary in hcp conductors", "what_changes": "the conductor, and with it any crystal structure and the boundary's lowest form, such as which element lies on its plane", "about": "These values are gathered from the members' own records, and the series may have further members that aren't given here. A pair of members is compared in the methods that have both. The methods disagree on it if two put it in opposite orders, each by more than any stated margin, and it's otherwise too close to tell if one is within that margin. Signs are counted likewise. A percentage is null where the mean size is within the margin. Agreement between methods doesn't show that they're right.", "quantities": [{"quantity": "the specific resistance at 300 K, in fΩ m²", "methods_and_checks": [{"for": ["Co (hcp)"], "about": "The resistance leaves out the perfect crystals' ballistic one. In a magnet each spin's resistance is found alone, and the two are combined in parallel. This method missed its lab check. As a share of what measured polycrystals show for each boundary crossed, which is itself uncertain by up to twofold, the median resistance of clean coincidence boundaries was about 90% in Al, 20% in Cu and 20% in Ni. Against less certain measurements it was about 50% in Au and 80% in Mo. Aluminium's coherent twin resisted 9 times as much as in its one measurement, in each of two programs. Earlier studies by this method missed too, as real boundaries in bulk metals resisted more than the calculated ones."}, {"for": ["Hf (hcp)", "Os (hcp)", "Re (hcp)"], "about": "Landauer transmission from plane-wave DFT, in r²SCAN, PBEsol, LAK (the meta-GGA of Lebeda, Aschebrock and Kümmel) and PBEsol+SOC (with spin–orbit coupling), across one flat, ordered boundary that r²SCAN relaxed from potentials' proposals. The resistance leaves out the perfect crystals' ballistic one. This method missed its lab check. As a share of what measured polycrystals show for each boundary crossed, which is itself uncertain by up to twofold, the median resistance of clean coincidence boundaries was about 90% in Al, 20% in Cu and 20% in Ni. Against less certain measurements it was about 50% in Au and 80% in Mo. Aluminium's coherent twin resisted 9 times as much as in its one measurement, in each of two programs. Earlier studies by this method missed too, as real boundaries in bulk metals resisted more than the calculated ones."}, {"for": ["Ru (hcp)", "Zr (hcp)"], "about": "Landauer transmission from plane-wave DFT, in r²SCAN, PBEsol and LAK (the meta-GGA of Lebeda, Aschebrock and Kümmel), across one flat, ordered boundary that r²SCAN relaxed from potentials' proposals. The resistance leaves out the perfect crystals' ballistic one. This method missed its lab check. As a share of what measured polycrystals show for each boundary crossed, which is itself uncertain by up to twofold, the median resistance of clean coincidence boundaries was about 90% in Al, 20% in Cu and 20% in Ni. Against less certain measurements it was about 50% in Au and 80% in Mo. Aluminium's coherent twin resisted 9 times as much as in its one measurement, in each of two programs. Earlier studies by this method missed too, as real boundaries in bulk metals resisted more than the calculated ones."}, {"for": ["Ti (hcp)"], "about": "Landauer transmission from plane-wave DFT, in r²SCAN, PBEsol and LDA, across one flat, ordered boundary that r²SCAN relaxed from potentials' proposals. The resistance leaves out the perfect crystals' ballistic one. This method missed its lab check. As a share of what measured polycrystals show for each boundary crossed, which is itself uncertain by up to twofold, the median resistance of clean coincidence boundaries was about 90% in Al, 20% in Cu and 20% in Ni. Against less certain measurements it was about 50% in Au and 80% in Mo. Aluminium's coherent twin resisted 9 times as much as in its one measurement, in each of two programs. Earlier studies by this method missed too, as real boundaries in bulk metals resisted more than the calculated ones."}], "members": [{"member": "Co (hcp)"}, {"member": "Hf (hcp)", "note": "In the transmission's longer slab r²SCAN leaves a force of 0.12 eV/Å on a relaxed atom.", "r²SCAN": 2.92, "PBEsol": 2.94, "LAK": 2.85, "PBEsol+SOC": 2.98}, {"member": "Os (hcp)", "note": "In the transmission's longer slab r²SCAN leaves a force of 0.16 eV/Å on a relaxed atom.", "r²SCAN": 0.933, "PBEsol": 0.919, "LAK": 0.996, "PBEsol+SOC": 0.965}, {"member": "Re (hcp)", "note": "The bicrystal in which it was searched was distorted even in its grains' middles, so thicker grains may have another form. In the transmission's longer slab r²SCAN leaves a force of 0.17 eV/Å on a relaxed atom.", "r²SCAN": 1.13, "PBEsol": 1.08, "LAK": 1.24, "PBEsol+SOC": 1.47}, {"member": "Ru (hcp)", "note": "In the transmission's longer slab r²SCAN leaves a force of 0.12 eV/Å on a relaxed atom.", "r²SCAN": 0.693, "PBEsol": 0.697, "LAK": 0.694}, {"member": "Ti (hcp)", "note": "In PBEsol and LDA: the program warned of lost moment.", "r²SCAN": 2.29, "PBEsol": 1.93, "LDA": 1.86}, {"member": "Zr (hcp)", "r²SCAN": 2.29, "PBEsol": 2.27, "LAK": 2.35}]}]}